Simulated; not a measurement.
{"formula": "Y5Ir3", "space_group": "P4/ncc", "property": "surface energy and work function", "of": {"face": "(1 1 0)", "terminations": ["Y2Ir2, with 2 Y at 1.56 Å beneath it as cut", "2 Y, with Ir at 0.79 Å beneath it as cut"]}, "method": {"name": "r²SCAN on a slab", "program": "dft", "known_error": "In our r²SCAN tests, work functions were 0.2 eV too low on average and up to 0.7 (37 faces of 16 crystals), and five elements' mean surface energies within 21% of measurement; compounds' are untested."}, "notes": ["The surface stress is rough: in our test on one face of a metal, it went from 0.8 to 1.9 N/m with the mesh and the thickness.", "The cut breaks 16.3 Y–Ir (2.85 to 3.16 Å) and 12.2 Y–Y (3.40 to 3.58 Å) bonds per nm², for the two new faces together.", "The slab's two sides differ, so its energy and stress are their means, and any pair of numbers is in the order of the terminations.", "The slab is bare and stoichiometric. A learned potential (PET-OMat) chose its cut and starting positions, from which r²SCAN relaxed it, with its middle held. A reconstruction may have been missed, and no other thickness was tried.", "The values leave out spin–orbit coupling."], "caution": "The crystal's structure or ground state is in some doubt; see the notes after the results.", "values": {"mean_surface_energy_J_per_m2": 1.29, "work_function_eV": [3.36, 2.94], "mean_tensile_surface_stress_averaged_over_directions_N_per_m": 0.6, "outer_atoms_move_out_from_slab_middle_A": [{"Ir": -0.36, "Y": -0.01}, {"Y": -0.09}]}, "structure": {"origin_choice": 2, "cell": {"a": 10.877, "c": 6.393}, "sites": [["Y", "4b", 0.75, 0.25, 0], ["Y", "16g", 0.0421, 0.1613, 0.1141], ["Ir", "4c", 0.25, 0.25, 0.3665], ["Ir", "8f", 0.0968, 0.9032, 0.25]], "relaxed_in": "r²SCAN", "starting_structure": "a calculated one from the Materials Project", "slab": {"atoms": 64, "thickness_A": 15.4, "surface_cell": {"a": 6.39, "b": 15.38, "gamma": 90.0}}}, "ground_state": {"method": "r²SCAN", "program": "dft", "energy_above_hull_meV_per_atom": 0, "magnetic_order": "none"}, "notes_on_the_results": {"notes": ["Another cut of this face gives 1.36 J/m², as the mean of its two sides.", "The remaining notes are on the crystal's structure and ground state.", "Learned potentials relaxed some other structures of this formula and put them higher, and DFT didn't calculate them, so one may still be lower."]}, "run_times": {"this_property": ["The learned potential PET-OMat, first guess at the structure, which DFT may not use (32 atoms): 14 s on 4 vCPUs (AMD EPYC).", "The learned potential PET-OMat, screening and relaxations of candidate slabs, 5 runs: from 55 s (at most 112 atoms, 1 face) to 5.4 min (at most 112 atoms, 9 faces) on 16 vCPUs (AMD EPYC), summing to 12 min.", "r²SCAN relaxation in a fixed cell, 5 runs (cell with vacuum): from 39 s (32 atoms, 24 k-points, 5 steps) to 4.2 min (64 atoms, 18 k-points, 5 steps) on 16 vCPUs (AMD EPYC), summing to 11 min.", "r²SCAN single point, 8 runs: from 26 s (32 atoms, 45 k-points, cell with vacuum) to 3.0 min (64 atoms, 36 k-points, cell with vacuum) on 16 vCPUs (AMD EPYC), summing to 11 min.", "Together these used 9.2 vCPU-hours.", "These runs were for 5 cuts of its faces together."]}}